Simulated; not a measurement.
{"material": "amorphous Al₆₁La₂₅Ti₁₄ oxide", "nominal_atomic_percent": {"Al": 23.74, "La": 9.73, "O": 61.09, "Ti": 5.45}, "how_its_cells_were_made": "The learned potential PET-MAD-S 1.6 cooled 6 melts of about 101 atoms (starting temperature 3300 to 3800 K) at 73 to 84 K/ps, with its pressure corrected to DFT's, to 45% of their starting temperature, and then to 300 K in a few ps. VASP, in r²SCAN+rVV10 without spin, then relaxed each glass's atoms and volume at 0 K. Springs kept the hot anions from pairing. So fast a quench leaves more disorder than a real glass has, and the composition may really crystallise or unmix.", "cells": 6, "density": {"method": "The volume that VASP's r²SCAN+rVV10 gave after the learned potential's quench.", "known_error": "It was 4% from the measured density (root mean square) in 45 oxide glasses and dense films.", "g_per_cm3": 4.26}, "thermal_conductivity": {"method": "Calculated by the harmonic theory of Allen and Feldman, in r²SCAN+rVV10 without spin, by our plane-wave PAW DFT code. That relaxed each cell's atoms again at its volume, to 0.003 eV/Å, and found its force constants by perturbation theory, at 500 eV and Γ. They were interpolated to 4×4×4 wavevectors, with the long-ranged forces of the Born charges. A mode's diffusivity sums its couplings to the others by the heat flux, and we gave that sum's delta function a Gaussian's standard deviation of 1.2 to 1.3 meV, which is four spacings of the lower half of the modes. The modes have Bose–Einstein statistics, and the structure is frozen at every temperature. Anharmonicity, the long free paths of sound waves, any electrons' heat and a film's interfaces are left out.", "known_error": "It usually reads low, and it failed its check on films. For about 55 bulk oxide glasses at room temperature, it gave a median 0.8 of the measured value, and 0.65 to 1.1 for eight in ten. About a quarter of those were measured as diffusivities, which we multiplied by our own heat capacities. For 19 oxide and nitride films the median was 0.8 too, but that range was 0.5 to 1.6, and it predicted the changes between one laboratory's films no better than assuming none. In–Zn and In–Ga–Zn oxides read 0.45 to 0.75, and no oxide of Hf or Zr could be checked. Other temperatures are nearly unchecked, and the cold values can be much lower still, as Si₃N₄'s was at 100 K.", "numerical_tests": "In tests on three to fourteen oxide cells each, other k-points, a higher cutoff or HSE06 moved the value at 300 K by under 2%. Twice the atoms moved Al₂O₃'s by 2%, and SiO₂'s by −1 ± 8%. VASP's force constants, with our own sum, agreed within 3% in two cells.", "at_300_k_w_per_m_k": 0.996, "its_standard_error_over_the_cells": 0.01, "by_cell_at_300_k_w_per_m_k": {"1": 1.01, "2": 1.03, "3": 0.982, "4": 0.966, "5": 0.977, "6": 1.01}, "thermal_diffusivity_at_300_k_mm2_per_s": 0.431, "by_temperature_w_per_m_k": {"100 K": 0.443, "150 K": 0.65, "200 K": 0.803, "250 K": 0.915, "300 K": 0.996, "400 K": 1.1, "500 K": 1.16, "600 K": 1.19}}, "minimum_thermal_conductivity": {"method": "Cahill and Pohl's formula, for comparison, with the speeds of sound from Voigt's averages of VASP's r²SCAN+rVV10 elastic constants. For those a learned potential proposed how the ions follow a strain.", "known_error": "For about 75 oxides and nitrides, the value at 300 K was a median 1.0 times the measured one, and 0.7 to 1.6 for eight in ten. Such cells' Young's moduli average about a fifth under the measured ones, so the speeds are probably a tenth low.", "longitudinal_and_transverse_speeds_km_per_s": [6.1, 3.18], "at_300_k_w_per_m_k": 1.1, "at_high_temperature_w_per_m_k": 1.3}, "thermodynamics": {"method": "Our harmonic sums over the same r²SCAN+rVV10 modes of our DFT code, at constant volume.", "known_error": "They weren't checked against measurements. They leave out anharmonicity, expansion, the glass transition and the configurational entropy.", "heat_capacity_j_per_g_k": {"100 K": 0.203, "150 K": 0.317, "200 K": 0.41, "250 K": 0.485, "300 K": 0.542, "400 K": 0.619, "500 K": 0.665, "600 K": 0.693}, "vibrational_entropy_at_300_k_j_per_k_and_mole_of_atoms": 17.3, "zero_point_energy_mev_per_atom": 78.7}, "vibrations": {"method": "Our sums over the same harmonic r²SCAN+rVV10 modes and Allen–Feldman diffusivities of our DFT code, with the cells pooled. A participation ratio is 1 where all atoms share a mode's energy equally.", "known_error": "They weren't checked against measurements. In four cells of various glasses, VASP's wavenumbers agreed within about 5 cm⁻¹ (root mean square). So small a cell describes the lowest band poorly, and overstates a localised mode's participation ratio.", "columns": ["per cent of the modes", "their mean diffusivity in mm²/s", "per cent of the conductivity at 300 K", "their mean participation ratio at Γ", "per cent of the infrared intensity at Γ, by the Born charges of every cell"], "by_wavenumber_per_cm": {"0 to 50": [1.3, 0.984, 4.1, 0.12, 0.2], "50 to 100": [6.0, 0.55, 10.7, 0.15, 1.2], "100 to 150": [7.5, 0.498, 12.0, 0.28, 2.3], "150 to 200": [7.4, 0.484, 11.1, 0.45, 2.9], "200 to 250": [7.8, 0.471, 11.0, 0.47, 3.9], "250 to 300": [7.7, 0.47, 10.3, 0.47, 4.4], "300 to 350": [7.6, 0.447, 9.2, 0.47, 6.0], "350 to 400": [6.9, 0.438, 7.7, 0.45, 6.5], "400 to 450": [6.3, 0.417, 6.2, 0.43, 6.9], "450 to 500": [5.3, 0.363, 4.2, 0.4, 5.7], "500 to 550": [5.0, 0.316, 3.2, 0.35, 7.1], "550 to 600": [4.6, 0.295, 2.5, 0.34, 6.8], "600 to 650": [4.7, 0.263, 2.0, 0.31, 9.7], "650 to 700": [4.5, 0.258, 1.7, 0.28, 9.0], "700 to 750": [4.1, 0.239, 1.3, 0.23, 7.2], "750 to 800": [4.1, 0.219, 1.0, 0.21, 8.1], "800 to 850": [4.0, 0.222, 0.9, 0.2, 5.7], "850 to 900": [3.1, 0.23, 0.7, 0.15, 3.5], "900 to 950": [1.7, 0.179, 0.2, 0.09, 2.0], "950 to 1000": [0.5, 0.102, 0.0, 0.04, 0.9]}}, "dielectric_response": {"method": "Perturbation theory in r²SCAN+rVV10 by our DFT code, on a shifted 2×2×2 mesh, with the ions' part from the harmonic modes at Γ. One soft mode can dominate that part in a cell, so these are medians over every cell.", "known_error": "These weren't themselves checked against measurements. In 356 oxide cells both constants were a median 2% above those of a method in VASP, whose static constant erred by about 25% against measured oxides. That one was 1.6 to 1.8 times too high for five of nine films with much La or Zr, and only 0.4 to 0.6 of the four highest measured constants, those of Nb₂O₅, SrTa₂O₆, LaLuO₃ and a bismuth borate.", "electronic_dielectric_constant": 3.51, "static_dielectric_constant": 15.3, "mean_born_charges_e": {"Al": 2.82, "La": 4.07, "O": -2.11, "Ti": 4.12}}, "run_times": ["r²SCAN+rVV10 relaxation, perturbation theory with a field and Allen–Feldman sums in our DFT code, 6 runs (98 to 103 atoms): 368 to 578 s each on 16 vCPUs (AMD EPYC)."]}